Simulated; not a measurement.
{"formula": "C10H18CdN4O8", "space_group": "C2/m", "property": "band gap", "method": {"name": "HSE06, without phonons or spin–orbit coupling, but for the values that name the coupling", "program": "dft", "known_error": "In our tests on crystals of molecules or rare-gas atoms, HSE06's gap was 2 to 4.6 eV narrower than our G₀W₀'s and 3.8 narrower than one measured band gap, though 0.3 above one edge of absorption."}, "notes": ["HSE06's band edges were sought on its k-mesh, at points where the ground state's bands lie at or near their edges, and where its own levels pointed to a narrower gap. So a place that symmetry doesn't fix is usually taken from those bands, and is only rough.", "Coordinates of k are in the reciprocal axes of the conventional cell."], "values": {"band_gap_eV": 5.44, "gap_type": "indirect", "valence_top_at": "zone-boundary point k = (1, 0, 0)", "conduction_bottom_at": "near k = (0.02, 0.45, −0.5)", "least_direct_gap_eV": 5.54, "least_direct_gap_at": "zone-boundary point k = (0, 0, 0.5)", "band_gap_with_spin_orbit_eV": 5.44}, "structure": {"cell": {"a": 15.171, "b": 7.017, "c": 7.296, "beta": 111.88}, "sites": [["N", "4i", 0.1376, 0, 0.2799], ["N", "4i", 0.2277, 0, 0.2834], ["H", "4i", 0.0838, 0, 0.5048], ["H", "4i", 0.2389, 0, 0.1521], ["H", "4i", 0.4083, 0, 0.3693], ["H", "8j", 0.0699, 0.3755, 0.4062], ["H", "8j", 0.0878, 0.3288, 0.932], ["H", "8j", 0.1268, 0.1556, 0.8502], ["Cd", "2a", 0, 0, 0], ["C", "4i", 0.1463, 0, 0.4676], ["C", "4i", 0.2426, 0, 0.5934], ["C", "4i", 0.2828, 0, 0.8092], ["C", "4i", 0.2931, 0, 0.4673], ["C", "4i", 0.3958, 0, 0.5068], ["O", "4i", 0.2256, 0, 0.9008], ["O", "4i", 0.3721, 0, 0.8955], ["O", "8j", 0.0677, 0.2146, 0.8469]], "relaxed_in": "r²SCAN+rVV10", "starting_structure": "a measured one from the Crystallography Open Database"}, "ground_state": {"method": "r²SCAN+rVV10", "program": "dft", "energy_above_hull_meV_per_atom": 132, "band_gap_eV": 4.54, "magnetic_order": "none"}, "notes_on_the_results": {"notes": ["Spin–orbit coupling doesn't change the gap in r²SCAN on this structure, and so is taken not to change HSE06's.", "The remaining notes are on the crystal's structure and ground state.", "The crystal's relaxation began in space group P-1 with 41 atoms in the primitive cell, and ended within 0.03 Å of the higher symmetry of space group C2/m."]}, "run_times": {"this_property": ["HSE06 single point with band energies (41 atoms, 18 k-points, bands at 7 k-points): 37 s on 16 vCPUs (Intel Xeon).", "r²SCAN single point, 2 runs (41 atoms): 12 s (120 k-points) and 13 s (36 k-points) on 16 vCPUs (Intel Xeon).", "r²SCAN single point with band energies, 3 runs (41 atoms, 36 k-points): from 9 s (bands at 15 k-points) to 22 s (bands at 125 k-points) on 16 vCPUs (Intel Xeon), summing to 48 s.", "r²SCAN+SOC single point with band energies (41 atoms, 36 k-points, with a search for the band edges over many further k-points): 44 s on 16 vCPUs (Intel Xeon).", "Together these used 41 vCPU-minutes.", "Of these, the runs added for a study of the band edges with spin–orbit coupling (methods run: r²SCAN, r²SCAN+SOC) used 31 vCPU-minutes.", "A calculation may also rest on runs that weren't added for it."]}}